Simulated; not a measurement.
{"fragment": "CH3C(CH3)NCCH", "formula": "C5H7N", "face": "CoSi(100)", "about": "Part of a network of reactions for the thermal atomic layer deposition of CoSi on itself. The slab was cut from the crystal at rev-vdW-DF2's lattice (a = 4.419 Å), and is 7.5 Å thick, with its lowest 50% of atoms held and Co and Si outermost. In rev-vdW-DF2 it had the lowest surface energy, by only 1 to 3%, of 29 endings of 6 low-index faces that aren't polar, each in its smallest cell, at chemical potentials midway between those of the film's equilibria with its two neighbouring solids. In rev-vdW-DF2's tests of this slab with Cl, CO and an adatom, a finer k-mesh than the energies' moved an energy of adsorption by up to 0.008 eV (0.5%), a wider cell (where the site was the same) by 0.005 eV (0.3%), and more held layers by 0.01 eV (0.7%), where the percentages are of those energies' mean size. The clean slab has no moment in rev-vdW-DF2, but r²SCAN+rVV10 has a magnetic state that is 20 meV an atom lower, which isn't used.", "method": "Plane-wave PAW DFT. rev-vdW-DF2 made the structures and vibrations, from starts that learned potentials proposed, and r²SCAN+rVV10, optB88-vdW and RPBE are single points on those structures. optB88-vdW is close kin to rev-vdW-DF2, so their agreement shows little, and RPBE has no dispersion, so it binds large fragments too weakly. A star marks what is adsorbed. Each fragment is alone in its cell on a clean face, where a film that grows is crowded and rough. Energies are electronic, with no zero-point energy unless they say so. The slab is Co48Si48, with its lowest 48 atoms held, in a cell of 1.17 nm² by 25 Å, with a dipole correction. Its k-mesh is 2×2 shifted for structures and 3×3 for energies, which are extrapolated from a Gaussian smearing of 0.2 eV. Each energy had a search for lower electronic states. rev-vdW-DF2's also tested for a magnet, and the other methods have spin only where it found one. Free molecules and solids were relaxed in rev-vdW-DF2 too, in cells and meshes of their own, and each method has one cutoff for them and the slab. Atoms count as bonded within 1.22 times the sum of their covalent radii plus 0.1 Å, and hollows of different stacking aren't told apart. Wavenumbers are with the slab held still, so by the reduced mass the stretch of a bond to one of its atoms is too low, by up to about half where that atom is much the lighter.", "search": "The learned potential PET-MAD relaxed 112 starts, which were made by docking it at random sites. It then tried 96 changes to the lowest. Another learned potential relaxed 144 more starts. DFT relaxed 5 of the proposed structures.", "known_errors": ["Against 9 binding energies of H, O and small molecules on Ru, Rh and Ir, derived from measurements, the mean absolute error was 0.33 eV (29% of the mean size) in rev-vdW-DF2, 0.49 (43%) in r²SCAN+rVV10, 0.33 (29%) in optB88-vdW and 0.29 (25%) in RPBE. In rev-vdW-DF2, all of them were too strong. RPBE's error is mostly that of NH₃ and two alkanes, which it binds too weakly or not at all. In rev-vdW-DF2, 7 differences between them of over 0.2 eV (0.61 on average) were 25% off, and 100% had the right sign. So rev-vdW-DF2 missed our pass mark (0.2 eV and 25%, with differences under 50% off and 85% right in sign). Trends between faces are barely tested. No measured case had a halogen, a precursor or a large ligand, or was on Mo or a compound.", "A random 75 early fragments were searched again, about three times as hard and from another seed. In rev-vdW-DF2 that found a state over 0.1 eV lower (3% of a mean formation energy) in 6 of them, by at most 0.8 eV. The larger ones among them had had about 50 to 65 starts on PET-MAD, where later ones have 112."], "adsorption_energy_eV": {"reaction": "CH3C(CH3)NCCH(g) → CH3C(CH3)NCCH*", "rev-vdW-DF2": -2.64, "r²SCAN+rVV10": -2.85, "optB88-vdW": -2.58, "RPBE": -1.38, "range": "1.47 eV, 62% of their mean size (0.27 eV without RPBE)", "signs": "agree"}, "formation_energy_eV": {"reaction": "5 CH4(g) + NH3(g) → CH3C(CH3)NCCH* + 8 H2(g)", "rev-vdW-DF2": 5.27, "r²SCAN+rVV10": 5.94, "optB88-vdW": 5.21, "RPBE": 7.08, "range": "1.87 eV, 32% of their mean size (0.73 eV without RPBE)", "signs": "agree"}, "desorption": {"about": "Whole, by detailed balance with an ideal gas, assuming that every collision sticks with no barrier, on 15 sites a nm². It may react sooner. The adsorbate's atoms vibrate harmonically on a rigid slab, with imaginary modes and those under 50 cm⁻¹ raised to that, which understates the entropy of what is loosely bound.", "°C": [200, 300, 400], "rev-vdW-DF2_zero_point_change_on_adsorbing_eV": 0.08, "free_energy_of_adsorption_at_10_Pa_eV": {"rev-vdW-DF2": [-1.08, -0.76, -0.45], "r²SCAN+rVV10": [-1.29, -0.98, -0.66], "optB88-vdW": [-1.02, -0.71, -0.4], "RPBE": [0.18, 0.49, 0.81]}, "log10_rate_constant_per_s": {"rev-vdW-DF2": [-7.6, -2.8, 0.5], "r²SCAN+rVV10": [-9.8, -4.7, -1.1], "optB88-vdW": [-7.0, -2.3, 0.9], "RPBE": [5.9, 8.3, 9.9], "range": [15.7, 13.0, 11.0], "range_without_RPBE": [2.8, 2.4, 2.0]}}, "in_rev-vdW-DF2": {"bonded": "C to 1 Co and 1 Si (×2); N to 1 Si", "bonds_to_the_slab_Å": {"C1–Si(s)": [1.89], "C1–Co(s)": [2.04], "C3–Si(s)": [1.93], "C3–Co(s)": [1.97], "N4–Si(s)": [1.92]}, "own_bonds_Å": {"C1–C3": 1.41, "C3–N4": 1.43, "N4–C5": 1.3, "C5–C6": 1.49, "C5–C10": 1.49}, "bader_charge_e": -1.72, "bader_charges_e": {"C1": -0.77, "C3": -0.39, "N4": -1.41, "C5": 0.6, "C6": 0.02, "C10": 0.02}, "work_function_eV": {"clean": 4.79, "with_it": 3.74}, "d_band_centre_of_the_bonded_atoms_when_clean_eV": -1.05, "largest_move_of_a_slab_atom_Å": 0.22, "wavenumbers_cm-1": "42 92 96 134 138 225 261 270 329 413 423 491 528 588 738 752 822 908 937 949 1050 1075 1097 1258 1306 1353 1358 1400 1413 1421 1430 1574 2912 2932 2973 2987 2992 3026 3032", "poses_and_their_eV_above_it_on_the_structures_mesh": [["C to 1 Co and 1 Si (×2); N to 1 Si", 0.0], ["C to 2 Co; C to 2 Co and 1 Si; N to 1 Co", 0.1], ["C to 1 Co and 1 Si; C to 2 Co and 1 Si; N to 1 Co", 0.12], ["C to 1 Co and 1 Si; C to 2 Co and 1 Si; N to 1 Co and 1 Si; C to 1 Co", 0.13], ["C to 1 Co and 1 Si (×2); N to 1 Si", 0.14]], "structure_Å": "C1 0.00 0.00 1.53; H2 0.39 0.54 2.40; C3 0.31 -1.34 1.19; N4 1.30 -2.22 1.71; C5 1.50 -2.58 2.95; C6 0.60 -2.08 4.04; H7 -0.38 -1.80 3.65; H8 1.04 -1.19 4.52; H9 0.49 -2.85 4.82; C10 2.61 -3.50 3.29; H11 3.25 -3.06 4.07; H12 2.21 -4.44 3.70; H13 3.23 -3.74 2.41; Si(s) -1.02 0.82 0.16; Co(s) 1.25 -0.17 -0.08; Si(s) -0.41 -1.88 -0.52; Si(s) 2.27 -2.48 0.07"}, "run_times": ["a search for a fragment's poses with the learned potential PET-MAD (109 atoms): 1,161 s on 16 vCPUs (Intel Xeon).", "relaxations with a learned potential, and not DFT (109 atoms): 27 s on one shared H100.", "rev-vdW-DF2 relaxation of a slab, 6 runs (96 to 109 atoms): 26 to 270 s each on 16 vCPUs (AMD EPYC, Intel Xeon).", "rev-vdW-DF2 single point on a slab, with a search for lower electronic states, 3 runs (96 to 109 atoms): 18 to 460 s each on 16 vCPUs (AMD EPYC).", "r²SCAN+rVV10 single point on a slab, with a search for lower electronic states, 2 runs (96 to 109 atoms): 173 to 337 s each on 16 vCPUs (AMD EPYC, Intel Xeon).", "optB88-vdW single point on a slab, with a search for lower electronic states, 2 runs (96 to 109 atoms): 42 to 122 s each on 16 vCPUs (AMD EPYC, Intel Xeon).", "RPBE single point on a slab, with a search for lower electronic states, 2 runs (96 to 109 atoms): 36 to 89 s each on 16 vCPUs (AMD EPYC, Intel Xeon).", "rev-vdW-DF2 force constants of an adsorbate by finite differences in the DFT code, 3 runs (109 atoms): 332 to 664 s each on 16 vCPUs (AMD EPYC, Intel Xeon)."]}